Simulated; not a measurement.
{"formula": "Cs2BiWO4(PO4)", "space_group": "Ibca", "property": "relaxed structure and formation energy", "method": {"name": "r²SCAN", "program": "dft", "known_error": "On oxides and halides in our tests, it missed measured formation enthalpies by 0.07 eV per atom and volumes by 1% on average. Its competing phases and elements may have used any of our builds. Put on one zero, their energies agreed within 0.13 meV per atom in nine of ten, but about one magnetic run in fifty ended in another state."}, "notes": ["A learned potential took the relaxation's first steps, and DFT finished it. No distortion of lower symmetry was looked for, except any that an order of spins or orbitals brings, so the crystal may be unstable against one.", "The values with spin–orbit coupling rest on a further run, with no atom moved. All the others leave it out. In our tests on four compounds of Pb, formation energies lay 0.12 eV per atom below measured enthalpies on average without the coupling, and 0.03 below with it.", "The hull is built from a list of measured and predicted phases of these elements, in the same method. Most of those were relaxed by a learned potential and then loosely by DFT, which in a few left the potential's cell as it was.", "In our tests the cohesive energies of 22 transition metals missed by 0.4 eV per atom on average, and a compound carries its elements' errors in proportion.", "Without spin–orbit coupling, which lowers free atoms of Tl, Pb, Bi and Po, the cohesive energy is too high.", "A label such as O1 counts that element's sites, in the structure's order.", "Our list of phases has no other structure of this formula, so none was compared.", "With spin–orbit coupling a gap in r²SCAN is usually too narrow, so it needn't be nearer the real one than the gap without."], "caution": "Some of these results are doubtful; see the notes after them.", "values": {"formation_energy_eV_per_atom": -2.263, "energy_above_hull_meV_per_atom": 0, "cohesive_energy_eV_per_atom": 5.17, "band_gap_eV": 4.4, "gap_is_direct": false, "least_direct_gap_eV": 4.58, "density_g_per_cm3": 5.58, "volume_Å3_per_atom": 18.73, "magnetic_order": "none", "formation_energy_with_spin_orbit_eV_per_atom": -2.215, "band_gap_with_spin_orbit_eV": 3.85, "least_direct_gap_with_spin_orbit_eV": 3.92, "dimensions_of_bonding": 3, "is_polar": false, "nearest_neighbours_Å": {"P–O": 1.54, "W–O": 1.77, "Bi–O": 2.39, "Cs–O": 3.01}, "neighbours": {"Cs": "8 O at 3.01 to 3.36 Å", "Bi": "8 O at 2.39 to 2.65 Å", "W": "4 O (2 at 1.77 and 2 at 1.80 Å) [WO₄ tetrahedron]", "P": "4 O (2 at 1.54 and 2 at 1.55 Å)", "O1": "1 W at 1.77 Å and 3 Cs (1 at 3.09, 1 at 3.10 and 1 at 3.16 Å)", "O2": "1 P at 1.55 Å, 2 Bi at 2.39 and 2.65 Å and 1 Cs at 3.36 Å", "O3": "1 W at 1.80 Å, 1 Bi at 2.46 Å (W–O–Bi 135°) and 2 Cs at 3.09 and 3.35 Å", "O4": "1 P at 1.54 Å, 1 Bi at 2.41 Å (P–O–Bi 97°) and 2 Cs at 3.01 and 3.07 Å"}, "shortest_distances_of_other_pairs_Å": {"Cs–P": 3.76, "Bi–W": 3.95, "Cs–W": 3.96}, "lowest_mixture_of_other_formulas": [{"formula": "Cs2Bi3O(PO4)3", "space_group": "P-1", "share_of_atoms": 0.538, "formation_energy_eV_per_atom": -2.121, "structure_is_by_analogy": true}, {"formula": "Cs2WO4", "space_group": "Pnma", "share_of_atoms": 0.292, "formation_energy_eV_per_atom": -2.377, "structure_is_from": "the Materials Project"}, {"formula": "Cs6W11O36", "space_group": "R-3c", "share_of_atoms": 0.17, "formation_energy_eV_per_atom": -2.405}], "energy_above_that_mixture_meV_per_atom": -19}, "measured": ["Measured at an unlisted temperature: a = 7.141 Å, b = 12.635 Å and c = 21.314 Å (Terebilenko et al., Acta Crystallographica E, 2009; COD 2222979). The relaxed volume is 1.3% larger. In the measured cell, the relaxed fractional coordinates put every atom within 0.06 Å of its measured place.", "Measured: volume 18.49 Å³/atom (293 K, diffraction)."], "structure": {"cell": {"a": 7.176, "b": 12.645, "c": 21.461}, "sites": [["Cs", "16f", 0.0309, 0.0852, 0.1592], ["Bi", "8d", 0.25, 0.335, 0], ["W", "8e", 0, 0.25, 0.3439], ["P", "8d", 0.25, 0.0736, 0], ["O", "16f", 0.0613, 0.1415, 0.7962], ["O", "16f", 0.0816, 0.1492, 0.0082], ["O", "16f", 0.199, 0.2162, 0.3906], ["O", "16f", 0.228, 0.0008, 0.5565]], "relaxed_in": "r²SCAN", "before_relaxation": {"source": "a measured one from the Crystallography Open Database", "space_group": "Ibca", "cell": {"a": 7.141, "b": 12.635, "c": 21.314}, "sites": [["Cs", "16f", 0.03, 0.0847, 0.1597], ["Bi", "8d", 0.25, 0.3366, 0], ["W", "8e", 0, 0.25, 0.3428], ["P", "8d", 0.25, 0.0732, 0], ["O", "16f", 0.0653, 0.1425, 0.794], ["O", "16f", 0.0825, 0.1484, 0.0087], ["O", "16f", 0.1987, 0.2172, 0.3903], ["O", "16f", 0.228, 0.0013, 0.5572]]}}, "notes_on_the_results": {"notes": ["Through its 8 O, Bi shares edges with 2 Bi and 2 P, and corners with 2 W and 2 P. Through its 4 O, W shares corners with 2 Bi. Through its 4 O, P shares edges with 2 Bi, and corners with 2 Bi. That count leaves out Cs.", "The formation energy is relative to bcc Cs, rhombohedral Bi, bcc W, black P (measured enthalpies usually start from red P or else from white P, which lies higher) and O₂ molecules.", "The relaxed crystal is itself among the listed phases, one from the Materials Project, and the Materials Project or the COD lists a sample in its space group.", "No moments survive from a start with parallel spins.", "The band gap is indirect, from a point near k = (0.45, 0, 0.27) to Γ. The least direct gap lies at Γ. Here k is in the reciprocal axes of the conventional cell.", "Its band edges weren't searched for again with spin–orbit coupling, so its gap with that may be too wide.", "Without spin–orbit coupling, a wide gap in r²SCAN of an oxide of Bi is typically within about 10% of the measured edge of absorption."]}, "run_times": {"relaxation_and_ground_state": ["The learned potential PET-MAD, first guess at the structure, which DFT may not use (52 atoms): 13 s on 4 vCPUs (Intel Xeon).", "r²SCAN single point, 2 runs (52 atoms): 16 s (16 k-points, spin-polarised) and 21 s (48 k-points) on 16 vCPUs (AMD EPYC).", "r²SCAN single point (52 atoms, 9 k-points): 26 s on 4 vCPUs (AMD EPYC).", "r²SCAN relaxation (52 atoms, 16 k-points, 5 steps): 24 s on 16 vCPUs (AMD EPYC).", "r²SCAN single point with band energies, 4 runs (52 atoms, 16 k-points): from 20 s (bands at 9 k-points) to 34 s (bands at 27 k-points) on 16 vCPUs (AMD EPYC), summing to 1.9 min.", "r²SCAN+SOC single point with band energies (52 atoms, 9 k-points, bands at 10 k-points): 52 s on 16 vCPUs (AMD EPYC).", "Together these used 63 vCPU-minutes."]}}